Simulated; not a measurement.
{"formula": "Li2CuW2O8", "space_group": "P-1", "property": "a calculation that gave no result", "of": {"calculation": "magnetocrystalline anisotropy", "settings": {"functional": "r2SCAN", "self-consistent": false}}, "method": {"name": "magnetocrystalline anisotropy, for the crystal as relaxed in r²SCAN+U (U = 3 eV on Cu and 3 eV on W)", "program": "dft"}, "notes": ["The remaining notes are on the crystal's structure and ground state.", "In our tests on ten oxides and oxychlorides of divalent Cu, the gap in r²SCAN with a U missed measured ones by 0.4 eV on average, and was from 1.0 too narrow to 0.4 too wide.", "r²SCAN+U can choose the wrong magnetic order, or give one to a crystal that really has none."], "structure": {"cell": {"a": 4.988, "b": 5.464, "c": 5.872, "alpha": 71.4, "beta": 85.48, "gamma": 66.54}, "sites": [["Li", "2i", 0.4399, 0.0786, 0.2293], ["Cu", "1a", 0, 0, 0], ["W", "2i", 0.2254, 0.5378, 0.6619], ["O", "2i", 0.1608, 0.2924, 0.433], ["O", "2i", 0.2233, 0.2302, 0.9114], ["O", "2i", 0.2619, 0.7508, 0.8218], ["O", "2i", 0.3542, 0.7207, 0.3547]], "relaxed_in": "r²SCAN+U (U = 3 eV on Cu and 3 eV on W)", "starting_structure": "a measured one from the Crystallography Open Database"}, "ground_state": {"method": "r²SCAN+U", "program": "dft", "energy_above_hull_meV_per_atom": 0, "magnetic_order": "antiferromagnetic"}, "notes_on_the_results": {"notes": ["The anisotropy is not settled, since second variation couldn't be solved, and self-consistent runs alone aren't made for an order of so low a symmetry. The finest k-mesh has 36 points, with a smearing of 0.05 eV."]}, "run_times": {"this_calculation": ["r²SCAN single point with force-theorem magnetic anisotropy, stopped by an error (26 atoms, 36 k-points, spin-polarised): 50 s on 16 vCPUs (AMD EPYC).", "r²SCAN single point (26 atoms, 36 k-points, spin-polarised): 24 s on 16 vCPUs (AMD EPYC).", "pymatgen, Ewald sums of magnetic dipoles: 1 s on 4 vCPUs (Intel Xeon).", "Together these used 20 vCPU-minutes."]}}